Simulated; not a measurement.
{"molecule": "FeBr2(CO)2", "what": "How dibromodicarbonyliron ionises, takes up an electron and breaks into ions, in the gas", "formula": "C2Br2FeO2", "ligands": {"CO": "carbonyl"}, "about": "Each species is calculated as one molecule in vacuum, in its lowest form found. Molecules are chosen to fill series, and some have never been made.", "series": ["The ions of MBr2(CO)2, in the gas", "The ions of Fe(CO)2X2, in the gas", "The ions of FeBrₙ(CO)2, in the gas", "The ions of FeBr2(CO)ₙ, in the gas", "Ions by the loss of Br from MBr2(CO)2, in the gas", "Ions by the loss of X from Fe(CO)2X2, in the gas", "Ions by the loss of Br from FeBr2(CO)ₙ, in the gas", "Ions by the loss of CO from MBr2(CO)2, in the gas", "Ions by the loss of CO from Fe(CO)2X2, in the gas", "Ions by the loss of CO from FeBrₙ(CO)2, in the gas", "Ions by the loss of CO from FeBr2(CO)ₙ, in the gas"], "method": {"program": "PySCF 2.15.1, with density fitting. Our own code converges most of its orbitals, by direct minimisation, moves the atoms, and does some of its sums in a faster order.", "structures": "Relaxed in ωB97X-D3(BJ) and def2-TZVP (def2-SVP on C and H past 12 atoms), with core potentials beyond Kr, and with diffuse s and p functions for an anion. Differences of its forces gave the harmonic vibrations. Hirshfeld's charges and spins rest on spherical, spin-restricted Hartree–Fock atoms in their ground configurations, with fractional fillings.", "search": "A neutral's shapes, conformers and spins were searched with the learned potential OrbMol-v2, and then with DFT. Each ion was relaxed in its likely spins, first in def2-SVP, from the neutral's structure, from forms that the potential proposed and, with up to 8 atoms, from stretched and bent ones. It's the lowest form that any start reached, even if its bonds changed. Other isomers weren't searched for, and may lie lower.", "energies": "Differences of single points on those structures, with all electrons and scalar relativity (X2C), in x2c-TZVPPall with diffuse s, p and d functions (on H, x2c-TZVPall with a diffuse s). Each electronic state is the lowest found in ωB97X-D3(BJ), and the other methods start from it. Open shells are unrestricted, and so is a singlet where that was found to lower it. The main method is ωB97M-V, whose VV10 term is added after convergence, and B2GP-PLYP is a double hybrid. Each species has the spin that is lowest in ωB97M-V, unless all three other functionals put another lower. PBE0, and r²SCAN more so, tend to spread a hole or an extra electron too widely, which makes such ions too stable. An anion counts only if it holds its electron, in ωB97M-V and at its own structure, since the energy of one that doesn't depends on the basis.", "CCSD(T)": "On BHandHLYP's determinant of the same state, in x2c-QZVPPall with diffuse s to f functions (on H, x2c-TZVPPall with diffuse s and p). The empty orbitals are cut to the natural ones with fillings over about 10⁻⁴, and MP2 adds the rest. The valence is correlated, with the outer core of groups 1 to 12 and the filled d shell of groups 13 and 14. It isn't extrapolated to a complete basis.", "shared_terms": "Every method's value includes the same spin–orbit shift, from two-component X2C with Boettger's screening, in a split-valence basis, with 30% exact and 70% non-collinear Slater exchange, whose spin part is scaled where a transition metal's spin would otherwise change. In tests that scaling itself lowered a state by up to 0.14 eV (2% of an ionisation energy), and which states had it isn't recorded. The shift can also miss much of a degenerate level's lowering, which matters most in small radicals of heavy metals. Adiabatic values and thresholds are for 0 K, with the same unscaled zero-point energies. Vertical ones have none. An affinity is positive where the anion lies below the neutral.", "neutrals_whose_search_was_refined_in_PBE0-D3(BJ)_in_dft": ["CO"]}, "checks_against_measurements": ["On 24 measured vertical ionisation energies of transition metals' compounds (d⁰ and d¹⁰ halides and oxides, metallocenes and two carbonyls), ωB97M-V is off by a mean of 0.22 eV (2.3%), which passes the limit of 5% that was set beforehand, as do its trends. It had no case like this one, so this counts as unchecked.", "On 23 measured adiabatic ionisation energies of transition metals' compounds (small oxides, carbonyls, Cp compounds and three monofluorides), ωB97M-V is off by a mean of 0.22 eV (2.9%), which passes the limit of 5% that was set beforehand, as do its trends. It had no case like this one, so this counts as unchecked.", "On 36 measured adiabatic electron affinities of transition metals' compounds (mostly oxides and carbonyls, with only two halides), ωB97M-V is off by a mean of 0.20 eV (9.8%), which passes the limit of 12% that was set beforehand, as do its trends. It had no case like this one, so this counts as unchecked.", "On 14 measured vertical detachment energies (two thirds of them of metal halides' closed-shell anions), ωB97M-V is off by a mean of 0.13 eV (2.7%), but that is too few to judge. It gave no value for 1 more. Its mean signed error is -2.0%, and its largest is 0.22 eV. Its differences between related molecules are 17% off, and 5 of the 5 that are clearly not zero have the right sign. The other methods' mean errors are PBE0-D3(BJ) 11.1% on 14, r²SCAN-D4 15.0% on 14, B2GP-PLYP-D3(BJ) 5.4% on 14, CCSD(T) 1.2% on 14.", "On 16 measured thresholds of dissociative ionisation (of halomethanes, three hydrides and three carbonyls), ωB97M-V is off by a mean of 0.25 eV (2.1%), which passes the limit of 3% that was set beforehand, as do its trends. It had no case like this one, so this counts as unchecked.", "Vertical affinities and the other thresholds have no check of their own."], "check_of_the_search": "120 of these molecules, of up to 25 atoms, were drawn at random and calculated again from other starts, with twice the search. Of 63 main-group ones, 59 kept their ionisation energies and adiabatic affinity within 0.05 eV (about 0.5% of an ionisation energy), and in 1 a value changed by over 0.2 eV or only one search found the ion. Of 57 with a transition metal, 54 kept their ionisation energies and adiabatic affinity within 0.05 eV (about 0.5% of an ionisation energy), and in none a value changed by over 0.2 eV or only one search found the ion.", "check_in_a_second_code": "Psi4 1.11 repeated ωB97M-V's single points for 56 small molecules drawn at random, from its own first guess and with no search for the electronic state. Of 99 adiabatic ionisation energies and affinities, 88 agree within 0.02 eV (about 0.2% of an ionisation energy, or 1% of an affinity), and 9 differ by over 0.1 eV. In 8 of those Psi4's total energies are the higher, as they would be if it stopped in a higher state. The median difference is 0.3 meV. ", "doubts": ["Some of these results are doubtful; see the notes after them."], "ionisation": {"vertical_ionisation_energy": {"eV": {"ωB97M-V": 9.23, "PBE0-D3(BJ)": 8.95, "r²SCAN-D4": 8.74, "B2GP-PLYP-D3(BJ)": 8.99, "CCSD(T)": 8.87}, "agreement": "They agree on its sign, and span 0.49 eV (5% of ωB97M-V's).", "of_which_eV": {"spin–orbit": -0.01}}, "adiabatic_ionisation_energy": {"eV": {"ωB97M-V": 9.0, "PBE0-D3(BJ)": 8.79, "r²SCAN-D4": 8.61, "B2GP-PLYP-D3(BJ)": 8.78, "CCSD(T)": 8.7}, "agreement": "They agree on its sign, and span 0.39 eV (4% of ωB97M-V's).", "of_which_eV": {"zero-point": 0.02, "spin–orbit": -0.01}}, "the_ion's_relaxation_from_the_neutral's_structure_in_ωB97M-V_eV": -0.25, "the_orbital_that_is_emptied_in_ωB97M-V": {"percent_on": {"Fe 3d": 89, "C 2p": 5}, "rms_radius_Å": 1.1, "without_that_electron_it_is_a": "sextet"}}, "attachment": {"vertical_electron_affinity": {"eV": {"ωB97M-V": 1.99, "PBE0-D3(BJ)": 2.04, "r²SCAN-D4": 2.24, "B2GP-PLYP-D3(BJ)": 1.67, "CCSD(T)": 1.86}, "agreement": "They agree on its sign, and span 0.57 eV (29% of ωB97M-V's).", "of_which_eV": {"spin–orbit": 0.0}}, "adiabatic_electron_affinity": {"eV": {"ωB97M-V": 2.55, "PBE0-D3(BJ)": 2.75, "r²SCAN-D4": 3.11, "B2GP-PLYP-D3(BJ)": 2.5, "CCSD(T)": 2.69}, "agreement": "They agree on its sign, and span 0.61 eV (24% of ωB97M-V's).", "of_which_eV": {"zero-point": 0.0, "spin–orbit": 0.0}}, "anion's_vertical_detachment_energy": {"eV": {"ωB97M-V": 3.17, "PBE0-D3(BJ)": 3.16, "r²SCAN-D4": 3.24, "B2GP-PLYP-D3(BJ)": 3.0, "CCSD(T)": 3.11}, "agreement": "They agree on its sign, and span 0.24 eV (8% of ωB97M-V's).", "of_which_eV": {"spin–orbit": -0.01}}, "the_ion's_relaxation_from_the_neutral's_structure_in_ωB97M-V_eV": -0.57, "the_extra_electron's_orbital_in_the_relaxed_anion_in_ωB97M-V": {"percent_on": {"Fe 3d": 62, "C 2p": 15, "Br 4p": 12, "O 2p": 9}, "rms_radius_Å": 1.6, "without_that_electron_it_is_a": "quintet"}}, "breaking": {"a_threshold_is": "The least energy that an electron has to bring, for two parts at rest in their lowest forms. An ion can appear later than that, since no barrier or rate of breaking is calculated, and attachment happens only at the molecule's resonances, which aren't calculated either. A negative threshold means that the step gives out energy. To break a bond into neutrals or an ion pair, an electron usually has to excite the molecule first, which can take several eV more than the energy given. Only the breaks that are listed were calculated, and another, such as one within a ligand or the loss of H2 or HX, may need less.", "breaks": [{"parts": [{"species": "FeBr(CO)2", "name": "bromodicarbonyliron", "spins": {"FeBr(CO)2": "quartet", "FeBr(CO)2⁺": "quintet", "FeBr(CO)2⁻": "triplet"}, "in_ωB97M-V_eV": {"adiabatic ionisation energy": 7.72, "adiabatic electron affinity": 1.86}}, {"species": "Br", "name": "bromine atom", "spins": {"Br": "doublet", "Br⁺": "triplet", "Br⁻": "singlet"}, "in_ωB97M-V_eV": {"adiabatic ionisation energy": 11.71, "adiabatic electron affinity": 3.23}}], "thresholds": [{"bond dissociation energy at 0 K": "FeBr2(CO)2 → FeBr(CO)2 + Br", "eV": {"ωB97M-V": 2.77, "PBE0-D3(BJ)": 2.71, "r²SCAN-D4": 2.57, "B2GP-PLYP-D3(BJ)": 2.75, "CCSD(T)": 2.88}, "agreement": "They agree on its sign, and span 0.31 eV (11% of ωB97M-V's).", "of_which_eV": {"zero-point": -0.01, "spin–orbit": -0.15}}, {"dissociative ionisation": "e⁻ + FeBr2(CO)2 → FeBr(CO)2⁺ + Br + 2 e⁻", "eV": {"ωB97M-V": 10.49, "PBE0-D3(BJ)": 10.57, "r²SCAN-D4": 10.77, "B2GP-PLYP-D3(BJ)": 10.5, "CCSD(T)": 10.59}, "agreement": "They agree on its sign, and span 0.28 eV (3% of ωB97M-V's).", "of_which_eV": {"zero-point": -0.01, "spin–orbit": -0.15}, "dissociation_energy_of_FeBr2(CO)2⁺_into_these_in_ωB97M-V_eV": 1.49}, {"dissociative ionisation": "e⁻ + FeBr2(CO)2 → FeBr(CO)2 + Br⁺ + 2 e⁻", "eV": {"ωB97M-V": 14.48, "PBE0-D3(BJ)": 14.46, "r²SCAN-D4": 14.38, "B2GP-PLYP-D3(BJ)": 14.42, "CCSD(T)": 14.55}, "agreement": "They agree on its sign, and span 0.17 eV (1% of ωB97M-V's).", "of_which_eV": {"zero-point": -0.01, "spin–orbit": -0.2}, "dissociation_energy_of_FeBr2(CO)2⁺_into_these_in_ωB97M-V_eV": 5.48}, {"dissociative attachment": "e⁻ + FeBr2(CO)2 → FeBr(CO)2⁻ + Br", "eV": {"ωB97M-V": 0.92, "PBE0-D3(BJ)": 0.61, "r²SCAN-D4": -0.01, "B2GP-PLYP-D3(BJ)": 0.79, "CCSD(T)": 0.6}, "agreement": "They leave its sign open, as one is within 0.05 eV of zero, and span 0.93 eV (101% of ωB97M-V's).", "of_which_eV": {"zero-point": -0.01, "spin–orbit": -0.15}, "dissociation_energy_of_FeBr2(CO)2⁻_into_these_in_ωB97M-V_eV": 3.47}, {"dissociative attachment": "e⁻ + FeBr2(CO)2 → FeBr(CO)2 + Br⁻", "eV": {"ωB97M-V": -0.46, "PBE0-D3(BJ)": -0.55, "r²SCAN-D4": -0.76, "B2GP-PLYP-D3(BJ)": -0.49, "CCSD(T)": -0.38}, "agreement": "They agree on its sign, and span 0.38 eV (83% of ωB97M-V's).", "of_which_eV": {"zero-point": -0.01, "spin–orbit": 0.0}, "dissociation_energy_of_FeBr2(CO)2⁻_into_these_in_ωB97M-V_eV": 2.1}, {"ion pair": "e⁻ + FeBr2(CO)2 → FeBr(CO)2⁺ + Br⁻ + e⁻", "eV": {"ωB97M-V": 7.26, "PBE0-D3(BJ)": 7.31, "r²SCAN-D4": 7.45, "B2GP-PLYP-D3(BJ)": 7.27, "CCSD(T)": 7.33}, "agreement": "They agree on its sign, and span 0.19 eV (3% of ωB97M-V's).", "of_which_eV": {"zero-point": -0.01, "spin–orbit": 0.0}}]}, {"parts": [{"species": "FeBr2(CO)", "name": "dibromo(carbonyl)iron", "spins": {"FeBr2(CO)": "quintet", "FeBr2(CO)⁺": "sextet", "FeBr2(CO)⁻": "quartet"}, "in_ωB97M-V_eV": {"adiabatic ionisation energy": 9.43, "adiabatic electron affinity": 2.45}}, {"species": "CO", "name": "carbon monoxide", "spins": {"CO": "singlet", "CO⁺": "doublet"}, "in_ωB97M-V_eV": {"adiabatic ionisation energy": 14.21}, "notes": ["No form of CO⁻ was found that holds its electron and lies less than 1 eV above CO, in ωB97X-D3(BJ) and without zero-point energy."]}], "thresholds": [{"bond dissociation energy at 0 K": "FeBr2(CO)2 → FeBr2(CO) + CO", "eV": {"ωB97M-V": 0.51, "PBE0-D3(BJ)": 0.64, "r²SCAN-D4": 0.83, "B2GP-PLYP-D3(BJ)": 0.56, "CCSD(T)": 0.61}, "agreement": "They agree on its sign, and span 0.32 eV (63% of ωB97M-V's).", "of_which_eV": {"zero-point": -0.06, "spin–orbit": 0.0}}, {"dissociative ionisation": "e⁻ + FeBr2(CO)2 → FeBr2(CO)⁺ + CO + 2 e⁻", "eV": {"ωB97M-V": 9.94, "PBE0-D3(BJ)": 9.78, "r²SCAN-D4": 9.67, "B2GP-PLYP-D3(BJ)": 9.78, "CCSD(T)": 9.72}, "agreement": "They agree on its sign, and span 0.27 eV (3% of ωB97M-V's).", "of_which_eV": {"zero-point": -0.05, "spin–orbit": -0.01}, "dissociation_energy_of_FeBr2(CO)2⁺_into_these_in_ωB97M-V_eV": 0.94}, {"dissociative ionisation": "e⁻ + FeBr2(CO)2 → FeBr2(CO) + CO⁺ + 2 e⁻", "eV": {"ωB97M-V": 14.73, "PBE0-D3(BJ)": 14.62, "r²SCAN-D4": 14.67, "B2GP-PLYP-D3(BJ)": 14.59, "CCSD(T)": 14.6}, "agreement": "They agree on its sign, and span 0.14 eV (1% of ωB97M-V's).", "of_which_eV": {"zero-point": -0.05, "spin–orbit": 0.0}, "dissociation_energy_of_FeBr2(CO)2⁺_into_these_in_ωB97M-V_eV": 5.73}, {"dissociative attachment": "e⁻ + FeBr2(CO)2 → FeBr2(CO)⁻ + CO", "eV": {"ωB97M-V": -1.94, "PBE0-D3(BJ)": -1.97, "r²SCAN-D4": -2.09, "B2GP-PLYP-D3(BJ)": -2.17, "CCSD(T)": -1.99}, "agreement": "They agree on its sign, and span 0.23 eV (12% of ωB97M-V's).", "of_which_eV": {"zero-point": -0.05, "spin–orbit": 0.0}, "dissociation_energy_of_FeBr2(CO)2⁻_into_these_in_ωB97M-V_eV": 0.61}, {"ion pair": "e⁻ + FeBr2(CO)2 → FeBr2(CO)⁻ + CO⁺ + e⁻", "eV": {"ωB97M-V": 12.27, "PBE0-D3(BJ)": 12.01, "r²SCAN-D4": 11.74, "B2GP-PLYP-D3(BJ)": 11.86, "CCSD(T)": 12.01}, "agreement": "They agree on its sign, and span 0.53 eV (4% of ωB97M-V's).", "of_which_eV": {"zero-point": -0.05, "spin–orbit": 0.0}}]}], "notes": ["In ωB97M-V the lowest dissociative ionisation here is e⁻ + FeBr2(CO)2 → FeBr2(CO)⁺ + CO + 2 e⁻, at 9.94 eV. It's the lowest in the other methods too.", "In ωB97M-V the lowest dissociative attachment here is e⁻ + FeBr2(CO)2 → FeBr2(CO)⁻ + CO, at -1.94 eV. It's the lowest in the other methods too."]}, "structures": [{"species": "FeBr2(CO)2", "spin": "quintet", "⟨S²⟩_in_ωB97M-V": 6.03, "spins_relaxed": ["singlet", "triplet", "quintet"], "electronic_energies_of_other_low_spins_over_this_one_eV": {"triplet": {"ωB97M-V": 0.47, "PBE0-D3(BJ)": 0.37, "r²SCAN-D4": 0.11, "B2GP-PLYP-D3(BJ)": 0.48}}, "starts_relaxed": {"by the learned potential": 30, "by DFT": 15}, "in_ωB97X-D3(BJ)": {"parts": [{"part": "Fe", "count": 1, "Hirshfeld_charge_e": 0.23, "Hirshfeld_spin": 3.53}, {"part": "Br", "count": 2, "distances_Å": {"Fe–Br": 2.321}, "Hirshfeld_charge_e": -0.26, "Hirshfeld_spin": 0.2}, {"part": "CO", "count": 2, "distances_Å": {"Fe–C": 2.146}, "Hirshfeld_charge_e": 0.15, "Hirshfeld_spin": 0.04}], "angles_degrees": {"Br–Fe–Br": [142], "Br–Fe–C": [102, 103], "C–Fe–C": [100]}, "zero_point_energy_eV": 0.434, "harmonic_wavenumbers_cm⁻¹": "35 39 48 62 66 200 238 240 255 294 296 308 364 2276 2283", "atoms_Å": "Fe 0.000 0.000 0.000; Br -1.787 -1.466 -0.209; Br 0.816 1.705 1.343; C 0.088 0.868 -1.960; O 0.042 1.375 -2.959; C 1.675 -1.336 -0.102; O 2.521 -2.068 -0.050"}}, {"species": "FeBr2(CO)2⁺", "spin": "sextet", "⟨S²⟩_in_ωB97M-V": 8.78, "spins_relaxed": ["doublet", "quartet", "sextet"], "electronic_energies_of_other_low_spins_over_this_one_eV": {"quartet": {"ωB97M-V": 0.24, "PBE0-D3(BJ)": 0.1, "r²SCAN-D4": -0.11, "B2GP-PLYP-D3(BJ)": 0.29}}, "starts_relaxed": {"by the learned potential": 44, "by DFT": 17}, "in_ωB97X-D3(BJ)": {"parts": [{"part": "Fe", "count": 1, "Hirshfeld_charge_e": 0.42, "Hirshfeld_spin": 3.88}, {"part": "Br", "count": 2, "distances_Å": {"Fe–Br": 2.22}, "Hirshfeld_charge_e": 0.03, "Hirshfeld_spin": 0.49}, {"part": "CO", "count": 2, "distances_Å": {"Fe–C": 2.217}, "Hirshfeld_charge_e": 0.27, "Hirshfeld_spin": 0.07}], "angles_degrees": {"Br–Fe–Br": [123], "Br–Fe–C": [106, 107], "C–Fe–C": [107]}, "zero_point_energy_eV": 0.453, "harmonic_wavenumbers_cm⁻¹": "35 42 51 60 68 220 247 269 276 293 296 328 420 2354 2355", "atoms_Å": "Fe 0.000 0.000 0.000; Br -1.830 -1.213 0.323; Br 0.646 1.619 1.374; C -0.214 0.921 -2.005; O -0.382 1.423 -2.984; C 1.698 -1.421 -0.110; O 2.543 -2.146 -0.088"}}, {"species": "FeBr2(CO)2⁻", "spin": "quartet", "⟨S²⟩_in_ωB97M-V": 3.92, "spins_relaxed": ["doublet", "quartet", "sextet"], "electronic_energies_of_other_low_spins_over_this_one_eV": {"doublet": {"ωB97M-V": 0.49, "PBE0-D3(BJ)": 0.42, "r²SCAN-D4": 0.02, "B2GP-PLYP-D3(BJ)": 0.33}}, "starts_relaxed": {"by the learned potential": 60, "by DFT": 19}, "in_ωB97X-D3(BJ)": {"parts": [{"part": "Fe", "count": 1, "Hirshfeld_charge_e": 0.03, "Hirshfeld_spin": 2.98}, {"part": "Br", "count": 2, "distances_Å": {"Fe–Br": 2.427}, "Hirshfeld_charge_e": -0.44, "Hirshfeld_spin": 0.1}, {"part": "CO", "count": 2, "distances_Å": {"Fe–C": 1.928}, "Hirshfeld_charge_e": -0.07, "Hirshfeld_spin": -0.09}], "angles_degrees": {"Br–Fe–Br": [126], "Br–Fe–C": [109], "C–Fe–C": [88]}, "zero_point_energy_eV": 0.433, "harmonic_wavenumbers_cm⁻¹": "40 42 55 59 74 190 248 260 315 328 349 404 487 2001 2130", "atoms_Å": "Fe 0.000 0.000 0.000; Br -2.061 -1.277 0.100; Br 0.685 1.698 1.592; C 0.249 0.665 -1.793; O 0.450 1.011 -2.862; C 1.476 -1.206 -0.317; O 2.353 -1.889 -0.573"}}], "notes_on_the_results": {"doubts": ["ωB97M-V is 0.36 eV from CCSD(T) for the vertical ionisation energy, so the main value is unsure.", "CCSD(T) is unsure, since its triples move it by 0.68 eV for e⁻ + FeBr2(CO)2 → FeBr(CO)2⁻ + Br.", "The methods disagree on the spin of FeBr2(CO)2⁺: the quartet is lower in r²SCAN-D4, by up to 0.11 eV. The relaxed FeBr2(CO)2⁺ is taken as the sextet in every method.", "In the reference determinant of CCSD(T), FeBr2(CO)2⁻ is a mixture of spins (⟨S²⟩ is 4.10, against 3.75 for a pure quartet), which makes CCSD(T) and B2GP-PLYP-D3(BJ) less sure.", "The methods disagree on the spin of FeBr(CO)2: the doublet is lower in r²SCAN-D4 and B2GP-PLYP-D3(BJ), by up to 0.14 eV. The relaxed FeBr(CO)2 is taken as the quartet in every method.", "In the reference determinant of B2GP-PLYP-D3(BJ), FeBr(CO)2 is a mixture of spins (⟨S²⟩ is 4.08, against 3.75 for a pure quartet), which makes B2GP-PLYP-D3(BJ) less sure.", "In ωB97M-V, FeBr(CO)2⁻ is a mixture of spins (⟨S²⟩ is 2.44, against 2.00 for a pure triplet), and no energy is corrected for that.", "In the reference determinant of CCSD(T), FeBr2(CO)⁻ is a mixture of spins (⟨S²⟩ is 4.11, against 3.75 for a pure quartet), which makes CCSD(T) and B2GP-PLYP-D3(BJ) less sure.", "In the reference determinant of CCSD(T), FeBr2(CO)2⁻ at the neutral's structure is a mixture of spins (⟨S²⟩ is 4.14, against 3.75 for a pure quartet), which makes CCSD(T) and B2GP-PLYP-D3(BJ) less sure."]}, "run_times": ["search over shapes, conformers and spins, with the learned potential OrbMol-v2, 3 runs (5 to 7 atoms): 25 to 31 s each on 4 vCPUs (AMD EPYC).", "ωB97X-D3(BJ) relaxations of a neutral species, with its vibrations, and its single points in four functionals and with spin–orbit coupling, and its ions at that structure, its Hartree–Fock orbitals and its dipole in small fields, in PySCF (7 atoms): 4,134 s on 8 vCPUs (AMD EPYC).", "CCSD(T) in a quadruple-zeta basis, in PySCF, 6 runs (7 atoms): 2,266 to 7,482 s each on 32 vCPUs (AMD EPYC, Intel Xeon).", "search over the ions' shapes, conformers and spins, with the learned potential OrbMol-v2, 3 runs (5 to 7 atoms): 36 to 57 s each on 4 vCPUs (AMD EPYC).", "ωB97X-D3(BJ) relaxations of a cation, with its vibrations, and its single points in four functionals and with spin–orbit coupling, in PySCF (7 atoms): 4,486 s on 8 vCPUs (AMD EPYC).", "ωB97X-D3(BJ) relaxations of an anion, with its vibrations, and its single points in four functionals and with spin–orbit coupling, in PySCF (7 atoms): 5,311 s on 8 vCPUs (AMD EPYC).", "ωB97X-D3(BJ) relaxations of a neutral species, with its vibrations, and its single points in four functionals and with spin–orbit coupling, and its ions at that structure, its Hartree–Fock orbitals and its dipole in small fields, in PySCF, 4 runs (1 to 6 atoms): 18 to 3,394 s each on 4 vCPUs (AMD EPYC).", "CCSD(T) in a quadruple-zeta basis, in PySCF, 12 runs (5 to 6 atoms): 1,150 to 2,555 s each on 16 vCPUs (AMD EPYC).", "ωB97X-D3(BJ) relaxations of a cation, with its vibrations, and its single points in four functionals and with spin–orbit coupling, in PySCF, 4 runs (1 to 6 atoms): 17 to 3,879 s each on 4 vCPUs (AMD EPYC).", "ωB97X-D3(BJ) relaxations of an anion, with its vibrations, and its single points in four functionals and with spin–orbit coupling, in PySCF, 3 runs (1 to 6 atoms): 22 to 3,116 s each on 4 vCPUs (AMD EPYC).", "CCSD(T) in a quadruple-zeta basis, in PySCF, 5 runs (1 to 2 atoms): 7 to 16 s each on 4 vCPUs (AMD EPYC).", "ωB97X-D3(BJ) relaxations of an anion, in PySCF (2 atoms): 14 s on 4 vCPUs (AMD EPYC)."]}